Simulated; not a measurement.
{"material": "amorphous Ta₀.₉Zr₀.₁O₂.₄₅ on 4H-SiC", "family": "amorphous insulators on GaN and silicon carbide", "design": {"channel": "4H-SiC", "host": "Ta", "guest": "Zr", "share": 0.1, "nitrogen": 0}, "what": "one cell of amorphous Ta₀.₉Zr₀.₁O₂.₄₅", "formula": "Ta26Zr3O71", "method": "Quenched from the melt with the learned potential PET-MAD, which also gave the vibrations, and relaxed with its cell in r²SCAN (our DFT code). The gap with vibrations is from one snapshot, so its difference from the gap at rest is noisy. A gap is at Γ. It passes over one filled level for every 20 anions, and up to as many empty ones that are spread over fewer than ten atoms. The optical permittivity is from r²SCAN in VASP.", "check_against_measurements": {"summary": "Barriers for holes were compared with 18 photoemission values from three groups, mostly of simple oxides on GaN. A change of insulator within one group's values was 0.63 eV off, against 1.03 eV for predicting no change, but among the metal oxides alone it was hardly better than predicting no change. Barriers for electrons failed the same check (1.6 eV off, no better than no change), and oxynitrides, the interface's own dipole and the other properties are unchecked.", "properties": {"barrier for holes": {"bar": "missed, with an error in a change of 0.63 eV, where 0.5 was allowed and predicting no change gives 1.03", "least_change_taken_as_resolved": "0.65 eV"}}, "failed": {"barrier for electrons": "an error in a change of 1.63 eV, against a bar of 0.50 and 1.60 for predicting no change"}}, "caveats": ["The hybrid's gaps of these glasses can miss those of real films by about 2 eV either way. Silica's is 9.9 eV against a measured 8.9 (Afanas'ev and Stesmans, 2000), and MgO's barriers on GaN are 2.3 eV for holes and 0.1 for electrons, against a measured 1.2 and 2.8 (Supardan and colleagues, 2019)."], "caution": "Some of these results are doubtful; see the notes after them.", "quench_ps": 13.8, "partly_crystallised": false, "density_g_cm3": 6.525, "optical_permittivity_zz": 3.761, "gap_ev": {"r2scan": 4.116, "hse06": 5.19, "dielectric_dependent_pbe0": 6.107, "dielectric_dependent_pbe0_with_vibrations": 5.822}, "cations": {"Ta": {"anions_around": 5.462, "median_bond_angstrom": 1.947}, "Zr": {"anions_around": 7.0, "median_bond_angstrom": 2.123}}, "largest_force_left_ev_angstrom": 0.021, "structure_from_learned_potential": {"lattice_angstrom": [[11.657, 0.0, 0.0], [0.0, 11.657, 0.0], [0.0, 0.0, 11.657]], "sites_fractional": [["O", 0.0665, 0.1922, 0.639], ["Ta", 0.8464, 0.7418, 0.243], ["Ta", 0.6191, 0.8827, 0.8527], ["Ta", 0.9894, 0.1113, 0.7514], ["O", 0.7533, 0.9491, 0.9462], ["O", 0.5171, 0.0132, 0.8026], ["O", 0.8483, 0.0931, 0.669], ["Ta", 0.7427, 0.0081, 0.5628], ["Ta", 0.93, 0.8207, 0.6771], ["O", 0.9593, 0.2581, 0.8355], ["O", 0.3921, 0.9923, 0.5889], ["O", 0.4554, 0.6149, 0.9057], ["Ta", 0.1349, 0.7024, 0.0793], ["Ta", 0.4939, 0.5354, 0.259], ["O", 0.636, 0.907, 0.4775], ["O", 0.7071, 0.5468, 0.0886], ["O", 0.3158, 0.3918, 0.5689], ["O", 0.0286, 0.5953, 0.0473], ["Ta", 0.3215, 0.4814, 0.7073], ["O", 0.4887, 0.7985, 0.797], ["Ta", 0.8147, 0.6439, 0.8279], ["Ta", 0.9485, 0.4392, 0.4959], ["O", 0.0849, 0.3527, 0.4713], ["O", 0.3582, 0.6548, 0.2599], ["O", 0.1335, 0.694, 0.243], ["O", 0.7901, 0.2516, 0.2181], ["O", 0.716, 0.82, 0.281], ["O", 0.9576, 0.8051, 0.3355], ["O", 0.8583, 0.8882, 0.5513], ["Ta", 0.6068, 0.5555, 0.9671], ["O", 0.1538, 0.0941, 0.8168], ["O", 0.8388, 0.5892, 0.2719], ["Zr", 0.7781, 0.4311, 0.223], ["O", 0.4341, 0.7866, 0.4562], ["O", 0.2827, 0.7741, 0.6724], ["O", 0.0205, 0.9487, 0.7166], ["O", 0.1254, 0.2681, 0.0822], ["Ta", 0.5452, 0.0317, 0.1198], ["O", 0.7039, 0.9121, 0.7181], ["O", 0.3612, 0.339, 0.0489], ["O", 0.0749, 0.8437, 0.0173], ["O", 0.1523, 0.3961, 0.704], ["Ta", 0.8287, 0.1087, 0.2611], ["O", 0.937, 0.5378, 0.8454], ["O", 0.8692, 0.7702, 0.0868], ["O", 0.682, 0.0553, 0.205], ["Ta", 0.3237, 0.8567, 0.5444], ["O", 0.8395, 0.3944, 0.3924], ["O", 0.3497, 0.1652, 0.9324], ["Ta", 0.3465, 0.7266, 0.821], ["O", 0.9158, 0.4047, 0.1095], ["O", 0.9964, 0.1657, 0.2964], ["O", 0.9737, 0.5882, 0.4628], ["O", 0.7048, 0.5227, 0.8403], ["O", 0.1921, 0.8652, 0.4569], ["O", 0.544, 0.9203, 0.0064], ["O", 0.6079, 0.1057, 0.5923], ["O", 0.4143, 0.6022, 0.6836], ["O", 0.2182, 0.5231, 0.1186], ["Ta", 0.0165, 0.4026, 0.7975], ["O", 0.2541, 0.2233, 0.2476], ["O", 0.3743, 0.3989, 0.8345], ["O", 0.2447, 0.583, 0.8178], ["O", 0.8934, 0.0029, 0.1443], ["O", 0.2727, 0.6929, 0.9931], ["Ta", 0.2801, 0.1922, 0.0848], ["Ta", 0.5664, 0.8231, 0.359], ["Ta", 0.8928, 0.9152, 0.0069], ["O", 0.5241, 0.2398, 0.7715], ["O", 0.2068, 0.182, 0.4526], ["Ta", 0.2437, 0.5547, 0.2947], ["O", 0.7956, 0.0784, 0.4201], ["O", 0.4729, 0.546, 0.0999], ["Ta", 0.212, 0.263, 0.5911], ["O", 0.3672, 0.4478, 0.319], ["Ta", 0.1569, 0.9766, 0.9206], ["O", 0.4055, 0.1039, 0.1518], ["O", 0.3245, 0.1835, 0.6676], ["Ta", 0.1227, 0.2556, 0.3291], ["O", 0.5729, 0.658, 0.3304], ["O", 0.1167, 0.4236, 0.9291], ["Ta", 0.0696, 0.4209, 0.0902], ["O", 0.2016, 0.6055, 0.44], ["O", 0.045, 0.7423, 0.6083], ["O", 0.2679, 0.8717, 0.8683], ["O", 0.6111, 0.4266, 0.2671], ["O", 0.5045, 0.9159, 0.2485], ["O", 0.9235, 0.4177, 0.6527], ["Zr", 0.3322, 0.5072, 0.9805], ["O", 0.1101, 0.415, 0.2641], ["O", 0.8198, 0.6804, 0.6773], ["O", 0.6797, 0.7252, 0.9056], ["Ta", 0.4812, 0.2636, 0.9254], ["Zr", 0.0794, 0.73, 0.4351], ["Ta", 0.4775, 0.1066, 0.6847], ["O", 0.5719, 0.1623, 0.0131], ["O", 0.2015, 0.0452, 0.0546], ["O", 0.9837, 0.0195, 0.9169], ["O", 0.903, 0.7917, 0.85], ["O", 0.5659, 0.4002, 0.9605]]}, "structure_after_r2scan": {"lattice_angstrom": [[11.933, 0.127, -0.405], [0.127, 11.705, 0.272], [-0.405, 0.272, 11.162]], "sites_fractional": [["O", 0.0366, 0.1843, 0.6377], ["Ta", 0.8485, 0.7412, 0.2583], ["Ta", 0.6155, 0.884, 0.8528], ["Ta", 0.9736, 0.1127, 0.7652], ["O", 0.7568, 0.9477, 0.9435], ["O", 0.5126, 0.02, 0.7814], ["O", 0.8318, 0.0929, 0.6875], ["Ta", 0.7303, 0.0153, 0.5654], ["Ta", 0.9395, 0.8222, 0.6851], ["O", 0.9596, 0.2596, 0.8505], ["O", 0.3947, 0.0138, 0.538], ["O", 0.4446, 0.6164, 0.8886], ["Ta", 0.1497, 0.6969, 0.0974], ["Ta", 0.5004, 0.5363, 0.259], ["O", 0.6368, 0.9176, 0.4686], ["O", 0.7064, 0.5338, 0.0692], ["O", 0.2885, 0.359, 0.5618], ["O", 0.0383, 0.6063, 0.0514], ["Ta", 0.3088, 0.4917, 0.6595], ["O", 0.478, 0.8093, 0.8072], ["Ta", 0.8121, 0.6446, 0.8297], ["Ta", 0.9546, 0.427, 0.5021], ["O", 0.0733, 0.3289, 0.464], ["O", 0.3578, 0.6455, 0.2708], ["O", 0.1415, 0.6707, 0.2693], ["O", 0.7918, 0.2555, 0.2027], ["O", 0.7225, 0.825, 0.2854], ["O", 0.9659, 0.7907, 0.3583], ["O", 0.856, 0.8987, 0.5626], ["Ta", 0.5972, 0.5505, 0.9431], ["O", 0.142, 0.1069, 0.8338], ["O", 0.825, 0.5905, 0.2797], ["Zr", 0.779, 0.4315, 0.2176], ["O", 0.4479, 0.79, 0.45], ["O", 0.3018, 0.7957, 0.6583], ["O", 0.0191, 0.9505, 0.7385], ["O", 0.1297, 0.2725, 0.114], ["Ta", 0.5531, 0.0483, 0.109], ["O", 0.6877, 0.9173, 0.7105], ["O", 0.3534, 0.3446, 0.0494], ["O", 0.0871, 0.844, 0.0394], ["O", 0.127, 0.3855, 0.697], ["Ta", 0.8356, 0.113, 0.262], ["O", 0.9252, 0.5299, 0.8593], ["O", 0.8761, 0.763, 0.0965], ["O", 0.6875, 0.0614, 0.1969], ["Ta", 0.3367, 0.8701, 0.5169], ["O", 0.8425, 0.3907, 0.3946], ["O", 0.3401, 0.1704, 0.9362], ["Ta", 0.3361, 0.7472, 0.8251], ["O", 0.9366, 0.4201, 0.134], ["O", 0.9964, 0.1603, 0.2863], ["O", 0.0007, 0.5706, 0.4663], ["O", 0.6925, 0.5362, 0.8163], ["O", 0.2037, 0.8529, 0.4274], ["O", 0.5513, 0.9317, 0.9996], ["O", 0.6046, 0.1192, 0.5775], ["O", 0.4395, 0.5396, 0.6289], ["O", 0.2291, 0.5261, 0.1284], ["Ta", 0.0104, 0.4012, 0.8022], ["O", 0.2692, 0.2061, 0.2736], ["O", 0.3449, 0.4046, 0.8181], ["O", 0.2558, 0.607, 0.7732], ["O", 0.8893, 0.9898, 0.1586], ["O", 0.2651, 0.6863, 0.9833], ["Ta", 0.2908, 0.1981, 0.1025], ["Ta", 0.5729, 0.8258, 0.3485], ["Ta", 0.894, 0.9105, 0.0157], ["O", 0.4943, 0.2524, 0.7421], ["O", 0.1833, 0.1543, 0.4639], ["Ta", 0.262, 0.5364, 0.3248], ["O", 0.7975, 0.0883, 0.4213], ["O", 0.4714, 0.5455, 0.0937], ["Ta", 0.1889, 0.2392, 0.6035], ["O", 0.3907, 0.4396, 0.3355], ["Ta", 0.1548, 0.984, 0.9401], ["O", 0.4276, 0.1266, 0.1652], ["O", 0.3052, 0.1526, 0.6796], ["Ta", 0.1256, 0.2436, 0.322], ["O", 0.578, 0.6638, 0.3168], ["O", 0.1263, 0.4336, 0.9346], ["Ta", 0.0833, 0.4323, 0.1021], ["O", 0.2322, 0.5822, 0.4852], ["O", 0.0561, 0.7478, 0.6195], ["O", 0.2608, 0.8837, 0.8763], ["O", 0.6205, 0.4318, 0.2719], ["O", 0.5052, 0.9182, 0.2298], ["O", 0.9066, 0.4205, 0.6582], ["Zr", 0.323, 0.5081, 0.9657], ["O", 0.1393, 0.4154, 0.2801], ["O", 0.8303, 0.6859, 0.6747], ["O", 0.6779, 0.7288, 0.9002], ["Ta", 0.4534, 0.2721, 0.8985], ["Zr", 0.0982, 0.7155, 0.4514], ["Ta", 0.4682, 0.1143, 0.6574], ["O", 0.5621, 0.1725, 0.9908], ["O", 0.2153, 0.0504, 0.0749], ["O", 0.9846, 0.0239, 0.9387], ["O", 0.9021, 0.7892, 0.8596], ["O", 0.547, 0.4032, 0.9385]]}, "notes_on_the_results": {"known_limit": "Against 12 measured cases on GaN and SiC, ten of this method's conduction edges were within about 0.8 eV, as often high as low. MgO's was about 3 eV too low, and that of an oxide of Al and Ti 1.5 eV too high. So a change in the barrier for electrons between insulators was no better than predicting none. "}, "run_times": ["r²SCAN and HSE06 on the channel's crystal in our DFT code (8 atoms): 8 s on 16 vCPUs (Intel Xeon).", "melt, quench and vibrations of the glass with PET-MAD, 6 runs (100 atoms): 765 to 1,054 s each on 4 vCPUs (Intel Xeon).", "r²SCAN relaxation of the glass in our DFT code, 6 runs (100 atoms): 142 to 385 s each on 16 vCPUs (AMD EPYC, Intel Xeon).", "levels of the glass in our DFT code, once with HSE06 and twice with dielectric-dependent PBE0, 6 runs (100 atoms): 244 to 753 s each on 16 vCPUs (AMD EPYC, Intel Xeon).", "melt and quench of the insulator on the channel with PET-MAD, 10 runs (273 atoms): 821 to 1,779 s each on 16 vCPUs (AMD EPYC, Intel Xeon).", "r²SCAN relaxation of the stack in our DFT code, 10 runs (369 atoms): 221 to 533 s each on 16 vCPUs (AMD EPYC, Intel Xeon)."]}